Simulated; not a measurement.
{"formula": "Ac5Np2S12", "space_group": "C2/m", "property": "magnetic ordering temperature, exchange couplings and magnons", "method": {"name": "r²SCAN linear response, with a classical Monte Carlo", "program": "The DFT code and UppASD 6.0.2", "known_error": "Our tests had too few crystals with such spins to give its error."}, "notes": ["These values belong to the calculated collinear order, which may well not be the real one, and another order would have others.", "The spins are turned slightly, with all the electrons free to relax, and the energy is mapped on E = −Σ J e·e over pairs of unit vectors, so a positive J favours parallel spins.", "The response is on a k-mesh of 36 points, with 392 empty bands and a smearing of 0.05 eV.", "The Curie–Weiss temperature is much rougher than an ordering temperature, and can have the wrong sign where couplings compete.", "With the same couplings, quantum spins S would have mean-field and Curie–Weiss temperatures (S + 1)/S times as large as these classical ones.", "An element's sites are numbered as they come in the structure.", "The remaining notes are on the crystal's structure and ground state.", "A partly filled 5f shell has several states in r²SCAN, and a calculation can end in one that is up to 0.1 eV per atom above the lowest, with another gap and another ranking of the magnetic orders.", "The ground state's moments on neptunium are the spins alone, without the orbital moments that spin–orbit coupling brings. The real moments on neptunium, and their order, may be quite different, or they may vanish.", "r²SCAN puts the filled 5f levels of neptunium too high and the empty ones too low, so the real gap may be much wider than r²SCAN's.", "r²SCAN+rVV10 can choose the wrong magnetic order, or give one to a crystal that really has none."], "caution": "Some of these results are doubtful; see the notes after them.", "values": {"neel_temperature_K": null}, "structure": {"cell": {"a": 16.193, "b": 7.733, "c": 9.386, "beta": 107.35}, "sites": [["Ac", "2a", 0, 0, 0], ["Ac", "4i", 0.2984, 0, 0.1396], ["Ac", "4i", 0.3092, 0, 0.6704], ["Np", "4h", 0, 0.2505, 0.5], ["S", "4i", 0.0005, 0, 0.3142], ["S", "4i", 0.4981, 0, 0.2986], ["S", "8j", 0.1498, 0.2502, 0.0697], ["S", "8j", 0.1681, 0.2655, 0.5844]], "relaxed_in": "r²SCAN+rVV10", "starting_structure": "a calculated one from the Alexandria database"}, "ground_state": {"method": "r²SCAN+rVV10", "program": "dft", "energy_above_hull_meV_per_atom": 134, "magnetic_order": "antiferromagnetic"}, "notes_on_the_results": {"notes": ["Because of the f moments of Np, none of the figures below is given as a value.", "In this calculation it is an insulator, with a gap of 0.25 eV. That is judged on a k-mesh, between whose points so narrow a gap may close. Its spins are Np 2.49 μB, with what they induce around them. The moment on S1 (0.15 μB) counts as induced, and not as a spin. Spin–orbit coupling is left out, and the functional describes the f moments of Np badly, so what follows may be far from the truth.", "The chief couplings in meV, each with the first atom's number of such neighbours and how their spins lie: Np–Np +60.6 (1 at 3.87 Å, parallel), +8.8 (1 at 3.87 Å, opposed), −0.24 (2 at 7.73 Å, opposed), +0.26 (2 at 8.10 Å, half opposed), −0.02 (2 at 10.15 Å, parallel), +0.02 (2 at 10.15 Å, opposed).", "All of one atom's couplings add up to: Np +52.2 meV. In such a sum each counts as positive where it favours this order. The model fades them out between 7 and 14 Å, and each sum is of the faded ones, though the chief couplings are given whole. In the model, parallel spins lie 8.7 meV per spin below this order, with the structure held.", "Cooled in UppASD, the model ends in another collinear order, 8.7 meV per spin below this order. That gain is 25.1% of the cooled state's energy. In that state the Np–Np pairs at 3.87 Å that are opposed in this order have a mean cosine of +1.00, and the Np–Np pairs at 7.73 Å that are opposed in this order have a mean cosine of +1.00.", "In a classical Monte Carlo (UppASD) the cooled state orders at 21 K, against 270 K in mean field. That state isn't the collinear order that was calculated. Couplings from small turns may not hold so far from the calculated order, so they suggest only that turning some spins would lower it. In one direction its order has next to no stiffness, since its layers or chains are hardly coupled or since couplings cancel, and a lone layer or chain of such spins never quite orders. So the Monte Carlo's figure is only an estimate: the temperature at which the order spreads across the finite sample that was simulated, or across one of its layers. Whether and where the real crystal orders would depend on its anisotropy and on quantum fluctuations, which are left out. The Curie–Weiss temperature is +270 K for these classical spins.", "The remaining notes are on the crystal's structure and ground state.", "The ground state's band edges weren't searched for again with spin–orbit coupling, so its gap with that may be too wide."]}, "run_times": {"this_property": ["r²SCAN single point (38 atoms, 18 k-points, spin-polarised, light settings): 3.2 min on 16 vCPUs (Intel Xeon).", "r²SCAN single point with exchange couplings (38 atoms, 36 k-points, spin-polarised): 43 min on 32 vCPUs (Intel Xeon).", "UppASD, classical Heisenberg Monte Carlo temperature scan with the model's ground state (4 spins and 72 couplings per cell, supercells of some thousands of spins): 64 s on 16 vCPUs (AMD EPYC).", "Together these used 24 vCPU-hours."]}}